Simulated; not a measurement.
{"formula": "YFe4Si2", "space_group": "Pnnm", "property": "electric field gradients and quadrupole couplings", "method": {"name": "r²SCAN", "program": "dft", "known_error": "In our tests on 74 crystals, none a known magnet or with a U, 83 quadrupole couplings lay typically 10% from the measured ones, but small ones can be far off, and in four salts with nearly degenerate d orbitals Fe's Mössbauer splittings were mostly 1.6 to 3 times too large."}, "notes": ["The gradients are for atoms at rest. Vzz is the tensor's principal value of largest size. A site's number counts its element's sites in the structure's order.", "The gradients are those of the magnetic state, whose order, uneven filling of the orbitals or slight distortion can give a site a gradient or an asymmetry that the structure's symmetry forbids. Where it makes a site's atoms differ, the largest is given.", "The remaining notes are on the crystal's structure and ground state.", "r²SCAN puts the magnetic metals Cr, Fe and Co too low in energy beside many of their compounds, so one that has been made can seem unstable, most of all where that element is among its competing phases.", "r²SCAN can give a metal moments that are too large, or that the real one lacks, and can choose the wrong order."], "caution": "Some of these results are doubtful; see the notes after them.", "structure": {"cell": {"a": 6.529, "b": 7.627, "c": 4.002}, "sites": [["Y", "2a", 0, 0, 0], ["Fe", "4g", 0.1472, 0.3772, 0], ["Fe", "4g", 0.4433, 0.1519, 0], ["Si", "4g", 0.2451, 0.6845, 0]], "relaxed_in": "r²SCAN", "starting_structure": "a calculated one from the Materials Project"}, "values": {"sites": {"Y": {"Vzz_1e21_V_per_m2": -3.59, "asymmetry": 0.41}, "Fe1": {"Vzz_1e21_V_per_m2": 1.44, "asymmetry": 0.54, "Vzz_axis": "at 60° to its shortest bond (to Fe)"}, "Fe2": {"Vzz_1e21_V_per_m2": 3.78, "asymmetry": 0.4, "Vzz_axis": "at 74° to its shortest bond (to Si)"}, "Si": {"Vzz_1e21_V_per_m2": 0.87, "asymmetry": 0.69}}}, "ground_state": {"method": "r²SCAN", "program": "dft", "energy_above_hull_meV_per_atom": 31, "magnetic_order": "ferromagnetic", "kind_of_order_is_decided_in_this_method": false}, "notes_on_the_results": {"notes": ["By Löwdin's projections, Fe1's d orbitals hold 6.76 electrons, and dxy + dx²−y² − (dxz + dyz)/2 − dz² is +0.03, with z along the axis of Vzz; Fe2's d orbitals hold 6.83 electrons, and dxy + dx²−y² − (dxz + dyz)/2 − dz² is +0.06, with z along the axis of Vzz. These counts move charge from anions to cations, so they compare only between sites with like neighbours, and to about 0.03 electron. A positive imbalance makes Vzz more positive, but uneven p orbitals, which aren't counted, often outweigh it.", "At Y and Si, a coarser mesh of k-points may change the gradient by up to a quarter, or by 0.04 × 10²¹ V/m² where it is small.", "The remaining notes are on the crystal's structure and ground state.", "The crystal's relaxation began in space group P4_2/mnm with 14 atoms in the primitive cell, and didn't keep that symmetry."]}, "run_times": {"this_property": ["r²SCAN single point with electric field gradients, 2 runs (14 atoms, spin-polarised): 34 s (450 k-points) and 90 s (924 k-points) on 16 vCPUs (AMD EPYC).", "r²SCAN single point (14 atoms, 448 k-points, spin-polarised): 37 s on 16 vCPUs (AMD EPYC).", "Together these used 43 vCPU-minutes."]}}